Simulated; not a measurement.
{"molecule": "SiH2Br", "what": "The cross section and rate for the ionisation of bromosilyl radical by electrons, with its polarisability, in the gas", "formula": "H2BrSi", "about": "Each species is calculated as one molecule in vacuum, in its lowest form found. Molecules are chosen to fill series, and some have never been made.", "series": ["The ions of MH2Br, in the gas", "The ions of SiBrX2, in the gas", "The ions of SiH2X, in the gas", "The ions of SiHₙBr, in the gas", "The ions of SiH₃₋ₙBrₙ, in the gas", "The ions of SiH2Brₙ, in the gas"], "method": {"structure": "The lowest form found of the neutral, a doublet, from starts that the learned potential OrbMol-v2 proposed. It was relaxed in ωB97X-D3(BJ), in PySCF.", "cross_section": "The binary-encounter-Bethe (BEB) model of Kim and Rudd (Phys. Rev. A 50, 3954), a formula with no fitted constant, on the binding and kinetic energies of Hartree–Fock orbitals from PySCF 2.15.1. Those are in def2-TZVP. The level with the largest share (94%) of the orbital that ωB97X-D3(BJ)'s ion lacks is moved to ωB97M-V's vertical ionisation energy, as is any that lies above that, and the others keep Hartree–Fock's energies, which are often too deep. The rates depend strongly on those levels, so they're rougher than the peak. It's the total over all the ions that a collision gives, but leaves out excitation followed by autoionisation. Orbitals of like energies are listed together. Atoms beyond Ne have that basis uncontracted, and SBKJC core potentials, after Huo and Kim (Chem. Phys. Lett. 319, 576). Ionisation from those cores is left out.", "on_G₀W₀'s_levels": "The same sum, on ωB97X-D3(BJ)'s orbitals in that basis, with their binding energies from PySCF's G₀W₀ (density-fitted, by analytic continuation), and with no level moved. Each estimates a band of the photoelectron spectrum, without spin–orbit coupling, though beyond about 20 eV a real band often breaks up into satellites. Levels that DFT puts deeper than 40 eV only keep DFT's energies, and are marked so. A level's make-up is Löwdin's, in the free atoms' orbitals. Each spin has levels of its own, which only roughly stand for the ion's multiplets.", "dipole_and_polarisability": "ωB97M-V without its VV10 term, in PySCF, with all electrons in x2c-TZVPPall and diffuse functions. The polarisability is the electronic part alone, from the dipole in small static fields."}, "checks_against_measurements": ["On 13 measured peak cross sections of main-group molecules (etchants, CO2 and halides of Si, Ga, Ge and Sn), BEB on Hartree–Fock's levels is off by a mean of 1.54 Å² (20.6%), and it misses the limits that were set beforehand (20% in values, 50% in their differences, and 85% of those with the right sign). Its mean signed error is -9.8%, and its largest is 3.71 Å². Its differences between related molecules are 38% off, and 10 of the 11 that are clearly not zero have the right sign. On those 13, BEB on G₀W₀'s levels is off by 22.7%, and misses the limits too. On 7 more (alcohols, oxides of nitrogen and C2H2), which are too few to judge, the two are off by 12.5% and 20.6%, or 16.1% and 19.5% with a rough value for SiMe4.", "The rates, and the cross sections away from the peak, aren't checked.", "On 240 measured photoelectron bands up to 20 eV, of 50 small closed-shell molecules with no metal (matched in order), G₀W₀ is off by a mean of 0.24 eV (1.6%) and at most 1.0 eV, which passes the limit of 3% that was set beforehand. On 58 measured first bands of closed shells, many with heavy atoms, G₀W₀ is off by a mean of 0.15 eV (1.3%) and at most 0.5 eV, which passes the limit of 3% that was set beforehand. Radicals' aren't checked.", "On 16 measured polarisabilities (of hydrides, halides, three metallocenes and OsO4), ωB97M-V is off by a mean of 0.31 Å³ (3.6%), which passes the limit of 6% that was set beforehand, as do its trends. It had no case like this one, so this counts as unchecked."], "vertical_ionisation_energy_eV": {"ωB97M-V": 8.6, "PBE0-D3(BJ)": 8.76, "r²SCAN-D4": 8.8, "B2GP-PLYP-D3(BJ)": 8.66, "CCSD(T)": 8.66}, "Hartree–Fock_orbitals_[binding_eV,kinetic_eV,electrons]": [[9.4, 15.2, 1, "moved to the ionisation energy"], [11.4, 18.2, 2], [11.7, 17.0, 1], [12.3, 16.1, 1], [13.3, 17.4, 1], [13.7, 17.0, 1], [14.0, 14.2, 1], [14.3, 14.2, 1], [18.5, 10.7, 1], [19.7, 10.1, 1], [28.3, 12.6, 2]], "BEB_cross_section_Å²": {"10 eV": 0.202, "12 eV": 0.572, "15 eV": 1.81, "20 eV": 3.95, "30 eV": 6.53, "50 eV": 8.12, "70 eV": 8.13, "100 eV": 7.51, "200 eV": 5.53, "500 eV": 3.05, "1000 eV": 1.8}, "its_peak": {"eV": 59, "Å²": 8.21}, "BEB_rate_coefficient_for_Maxwellian_electrons_m³_per_s": {"kT = 2 eV": {"value": 3.5e-16, "with_the_methods'_highest_and_lowest_ionisation_energies": [3.2e-16, 3.5e-16]}, "kT = 3 eV": {"value": 2.5e-15, "with_the_methods'_highest_and_lowest_ionisation_energies": [2.4e-15, 2.5e-15]}, "kT = 5 eV": {"value": 1.4e-14, "with_the_methods'_highest_and_lowest_ionisation_energies": [1.4e-14, 1.4e-14]}, "kT = 10 eV": {"value": 6.7e-14, "with_the_methods'_highest_and_lowest_ionisation_energies": [6.6e-14, 6.7e-14]}}, "on_G₀W₀'s_levels": {"G₀W₀_levels_[binding_eV,kinetic_eV,electrons,make-up]": [[8.9, 14.9, 1, "57% Si 3p, 22% Br 4p"], [11.1, 18.5, 2, "85% Br 4p"], [11.3, 16.9, 1, "91% Br 4p"], [11.8, 16.4, 1, "81% Br 4p"], [12.9, 17.4, 1, "61% Br 4p"], [13.2, 17.2, 1, "60% Br 4p, 20% Si 3p"], [13.4, 14.1, 1, "46% H 1s, 37% Si 3p"], [13.7, 14.2, 1, "48% H 1s, 38% Si 3p"], [17.4, 10.6, 1, "44% Si 3s, 34% H 1s"], [18.1, 10.3, 1, "49% Si 3s, 31% H 1s"], [24.6, 12.8, 2, "84% Br 4s"]], "BEB_cross_section_Å²": {"10 eV": 0.142, "12 eV": 0.586, "15 eV": 2.01, "20 eV": 4.3, "30 eV": 7.05, "50 eV": 8.67, "70 eV": 8.63, "100 eV": 7.95, "200 eV": 5.81, "500 eV": 3.2, "1000 eV": 1.89}, "its_peak": {"eV": 58, "Å²": 8.74}, "BEB_rate_coefficient_for_Maxwellian_electrons_m³_per_s": {"kT = 2 eV": 3.4e-16, "kT = 3 eV": 2.6e-15, "kT = 5 eV": 1.6e-14, "kT = 10 eV": 7.2e-14}, "agreement": "Its first level, at 8.92 eV, is 4% above ωB97M-V's vertical ionisation energy without its spin–orbit shift. Its peak is 6% above that on Hartree–Fock's levels, and its rate at kT = 3 eV is 5% above theirs."}, "in_ωB97M-V": {"dipole_moment_D": 1.11, "mean_polarisability_Å³": 7.96}, "atoms_in_ωB97X-D3(BJ)_Å": "Si 0.000 0.000 0.000; H 1.079 -0.801 -0.630; H 0.396 1.425 0.122; Br -0.374 -0.800 2.027", "run_times": ["ωB97X-D3(BJ) relaxations of a neutral species, with its vibrations, and its single points in four functionals and with spin–orbit coupling, and its ions at that structure, its Hartree–Fock orbitals and its dipole in small fields, in PySCF (4 atoms): 126 s on 4 vCPUs (AMD EPYC).", "ωB97X-D3(BJ) single points of a neutral and its cation, with the neutral's Hartree–Fock orbitals and G0W0 levels, in PySCF (4 atoms): 19 s on 4 vCPUs (AMD EPYC)."]}